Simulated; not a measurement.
{"formula": "SrFePdAl5", "space_group": "Imm2", "property": "orbital make-up of the electronic states", "method": {"name": "r²SCAN, with Löwdin's projections of the states", "program": "our DFT code", "known_error": "In our tests on 61 crystals, our DFT code and VASP agreed within 0.05 eV on a centre and 1 point on a share nine times in ten, but another choice of orbitals often changes a share by 10 to 60% of itself, and typically moves a centre by 0.1 eV, or by 0.3 for an early metal's d and 0.7 for a metal's p."}, "notes": ["Our DFT code projects the states on free atoms' orbitals, made orthogonal by Löwdin's method, and our own script averages over energy, so counts and shares are approximate.", "A shell's centre is the mean energy of the middle 80% of its filled states, over all its element's atoms, and its marks are the means around their 10% and 90% points. Its count includes its share of the bonds, so a formally empty shell has one too.", "Energies are from the Fermi level, and states are counted down to −12 eV, or −17 for Al 3p. A shell may have gaps between its marks, so its centre is a mean and needn't be a level. Weight in a distant band can pull a mark far out, and the centre too.", "Densities of states are of both spins, and are converged to about 5%, except beside narrow peaks and in dips. Those at the Fermi level are averaged over about 0.1 eV, so beside a steep edge they take in its tail.", "The rest of the states lies in shells that aren't named, such as most elements' outer s, or in no orbital, as between the atoms. Most metals' empty p shells aren't projected on, so their neighbours' counts and shares take in part of that weight.", "The empty d shell of Sr is projected on for the shares, and not for the counts.", "The d shell of Sr is wide enough to take in part of the neighbours' states, so its weight at the Fermi level can be too high.", "The remaining notes are on the crystal's structure and ground state.", "r²SCAN puts the magnetic metals Cr, Fe and Co too low in energy beside many of their compounds, so one that has been made can seem unstable, most of all where that element is among its competing phases.", "r²SCAN can give a metal moments that are too large, or that the real one lacks, and can choose the wrong order."], "caution": "The crystal's structure or ground state is in some doubt; see the notes after the results.", "values": {"filled_shells": {"Fe 3d": {"electrons_per_atom": 6.9, "centre_eV": -2.4, "lower_mark_eV": -3.8, "upper_mark_eV": -0.7}, "Pd 4d": {"electrons_per_atom": 9.4, "centre_eV": -4.3, "lower_mark_eV": -5.5, "upper_mark_eV": -2.6}, "Al 3p": {"electrons_per_atom": 2.3, "centre_eV": -3.19, "lower_mark_eV": -7.1, "upper_mark_eV": -0.7}}, "states_at_the_fermi_level_per_eV_per_atom": 0.34, "mean_states_per_eV_per_atom_in_ranges_from_the_fermi_level": {"−1.5 to 0 eV": 0.54, "−0.3 to 0 eV": 0.35, "0 to 0.3 eV": 0.48, "0 to 1.5 eV": 0.39}, "shares_at_the_fermi_level_percent": {"Al 3p": 40, "Fe 3d": 34, "Sr 4d": 8, "Pd 4d": 4, "the rest": 14}, "states_at_the_fermi_level_per_eV_per_atom_of_its_element": {"Sr 4d": 0.23, "Fe 3d": 0.93, "Pd 4d": 0.12, "Al 3p": 0.22}}, "structure": {"cell": {"a": 4.047, "b": 7.372, "c": 9.981}, "sites": [["Sr", "2a", 0, 0, 0], ["Fe", "2b", 0, 0.5, 0.2375], ["Pd", "2b", 0, 0.5, 0.7629], ["Al", "2b", 0, 0.5, 0.0047], ["Al", "4d", 0, 0.1831, 0.6591], ["Al", "4d", 0, 0.1906, 0.341]], "relaxed_in": "r²SCAN", "starting_structure": "a calculated one from the Open Quantum Materials Database"}, "ground_state": {"method": "r²SCAN", "program": "our DFT code", "energy_above_hull_meV_per_atom": 59, "magnetic_order": "ferromagnetic", "kind_of_order_is_decided_in_this_method": false}, "notes_on_the_results": {"notes": ["Within 1.5 eV of the Fermi level the density of states, per eV and atom and averaged over about 0.1 eV, is highest (0.68) at −1.45 eV. Within 1.5 eV of the Fermi level it is lowest (0.33) at +1.20 eV.", "The remaining notes are on the crystal's structure and ground state.", "The magnetic order is undecided, since the lowest states are too close to rank with confidence."]}, "run_times": {"this_property": ["Our DFT code, r²SCAN single point with density of states, 2 runs (8 atoms, 10×10×10 k-mesh, 19×19×19 k-mesh for the density of states, spin-polarised): 1.7 to 6.0 min each on 16 vCPUs.", "Of these, the runs added for the analysis of the shells (methods run: r²SCAN) used 96 vCPU-minutes.", "Of these, the runs added for the analysis of the Fermi level (methods run: r²SCAN) used 27 vCPU-minutes.", "A calculation may also rest on runs that weren't added for it."]}}